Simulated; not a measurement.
{"formula": "TbN", "space_group": "Fm-3m", "property": "relaxed structure and ground state", "method": {"name": "r²SCAN0", "program": "our DFT code", "in_general": "The crystal is relaxed with density functional theory in our DFT code, a plane-wave PAW code, using r²SCAN0, a hybrid of r²SCAN with a quarter of exact exchange, with spin. DFT starts from a learned potential's guess (PET-MAD or PET-OMat) where that lies near the starting structure, and from the starting structure too where the guess goes far. A few collinear magnetic orders are tried wherever a moment survives, and the relaxation keeps the starting symmetry unless such an order lowers it. All this is at 0 K, for perfectly ordered crystals, without zero-point energy, spin–orbit coupling, a Hubbard U or long-range dispersion forces. Here r²SCAN relaxes each crystal first and searches its magnetic orders. r²SCAN0 then relaxes it again on a coarser k-mesh, and its energy is corrected to the usual mesh by the change that r²SCAN shows between the two. In HSE06, where we tested it, that leaves an error of about 2 meV per atom in an insulator, and up to 20 in a metal. Where both functionals give a crystal no moments and a gap of over 0.15 eV, and r²SCAN shows that the coarser mesh displaces its structure, that is corrected in the same way.", "caveats": ["r²SCAN0 is meant for wide gaps. In our tests, those that it put under 5 eV were 0.8 eV too wide on average.", "Holding 4f in the core can leave false steps in formation energy against La and Lu, which keep it in the valence. We haven't measured them in r²SCAN0. A frozen 4f shell overstates the lanthanides' contraction. In our r²SCAN tests against measured cells, insulators' volumes were typically 2% too large with Pr or Nd and 1 to 2% too small with Dy to Tm, against 0.5% too large with Y, La or Lu.", "Our PAW files hold the 4f electrons of Tb in the core, as those of a trivalent ion, so its 4f moments and levels are left out unless a method treats that shell by name."]}, "notes": ["Tb is calculated as trivalent, with its 4f electrons held in the core, so their moment and levels are left out. Its PAW file is pslibrary's, regenerated by Quantum ESPRESSO 7.5's atomic code with an added f projector that was set by agreement with VASP.", "Holding 4f in the core can leave false steps in formation energy against La and Lu, which keep it in the valence. We haven't measured them in r²SCAN0. A frozen 4f shell overstates the lanthanides' contraction. In our r²SCAN tests against measured cells, insulators' volumes were typically 2% too large with Pr or Nd and 1 to 2% too small with Dy to Tm, against 0.5% too large with Y, La or Lu."], "values": {"volume_Å3_per_atom": 14.84, "density_g_per_cm3": 9.68, "formation_energy_eV_per_atom": -1.947, "band_gap_eV": 1.68, "least_direct_gap_eV": 2.05, "magnetic_order_without_4f_moments": "none"}, "structure": {"cell": {"a": 4.915}, "sites": [["Tb", "4a", 0, 0, 0], ["N", "4b", 0.5, 0.5, 0.5]], "relaxed_in": "r²SCAN0", "starting_structure": "a measured one from the Crystallography Open Database", "before_relaxation": {"space_group": "Fm-3m", "cell": {"a": 4.933}, "sites": [["Tb", "4a", 0, 0, 0], ["N", "4b", 0.5, 0.5, 0.5]]}}, "measured": ["Measured at an unlisted temperature: a = 4.933 Å (Wyckoff, Crystal Structures, volume 1, 1963; COD 9008735). The relaxed volume is 1.1% smaller."], "notes_on_the_results": {"notes": ["Relaxed TbN: space group Fm-3m, 2 atoms in the primitive cell, 14.84 Å³ per atom, 9.68 g/cm³", "Neighbours: Tb has 6 N at 2.46 Å and 12 Tb at 3.48 Å [TbN₆ octahedron]. N has 6 Tb at 2.46 Å.", "Formation energy: −1.947 eV per atom, from hcp Tb (space group P6_3/mmc, with weak ferromagnetic 5d moments in r²SCAN0) and N₂ molecules.", "Magnetism: no moments. Tb's 4f moment is left out, since its 4f electrons are held in the core.", "r²SCAN had relaxed the crystal to 14.94 Å³ per atom.", "Band gap (r²SCAN0): 1.68 eV, indirect, from Γ to X. The least direct gap is 2.05 eV, at X. On this structure r²SCAN's gap is 0.30 eV, and its least direct gap is 0.61 eV. r²SCAN0 is meant for wide gaps. In our tests, those that it put under 5 eV were 0.8 eV too wide on average."]}, "run_times": {"this_calculation": ["Our DFT code, r²SCAN single point, 7 runs (2 atoms): from 3 s (14×14×14 k-mesh) to 7 s (12×12×12 k-mesh) on 4 vCPUs, summing to 34 s.", "Our DFT code, r²SCAN relaxation (2 atoms, 9×9×9 k-mesh, 5 steps): 6 s on 4 vCPUs (AMD EPYC).", "Our DFT code, r²SCAN0 relaxation (2 atoms, 7×7×7 k-mesh, 4 steps): 29 s on 16 vCPUs (Intel Xeon).", "Our DFT code, r²SCAN single point with band energies, 2 runs (2 atoms, 9×9×9 k-mesh): 5 s (bands at 13 k-points) and 7 s (bands at 132 k-points) on 4 vCPUs (AMD EPYC).", "Our DFT code, r²SCAN0 single point (2 atoms, 8×8×8 k-mesh): 11 s on 16 vCPUs (Intel Xeon).", "Our DFT code, r²SCAN0 single point with band energies (2 atoms, 8×8×8 k-mesh, bands at 1 k-point): 22 s on 16 vCPUs (Intel Xeon).", "Together these used 20 vCPU-minutes."]}}